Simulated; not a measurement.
{"formula": "Rh4Pt2Sn2B", "space_group": "I4/mmm", "property": "plasma frequency and Fermi velocity", "method": {"name": "r²SCAN", "program": "The DFT code and BoltzTraP2 26.3.1", "known_error": "In our tests on 28 metals, its plasma frequencies missed the measured ones by 13% in the median and were mostly too high, most of all in the magnets Fe and FeSn, at 1.7 and 2.6 times the measured."}, "notes": ["BoltzTraP2 interpolated the bands from 150 irreducible k-points. The sums over the Fermi surface are at 300 K, without spin–orbit coupling. The plasma frequency is Drude's, unscreened. All electrons are taken to have one mean free path λ, which isn't calculated. Correlations that make electrons heavier are left out."], "values": {"plasma_frequency_eV": 2.58, "rms_fermi_velocity_1e5_m_per_s": 2.48, "resistivity_times_mean_free_path_1e-16_ohm_m2": 19.8, "lowest_plasma_frequency_eV": 2.32, "highest_plasma_frequency_eV": 2.69, "resistivity_times_mean_free_path_along_best_axis_1e-16_ohm_m2": 18.7, "resistivity_times_mean_free_path_along_worst_axis_1e-16_ohm_m2": 22.6}, "structure": {"cell": {"a": 5.751, "c": 7.999}, "sites": [["Rh", "8h", 0.2532, 0.2532, 0], ["Pt", "4e", 0, 0, 0.2597], ["Sn", "4d", 0, 0.5, 0.25], ["B", "2a", 0, 0, 0]], "relaxed_in": "r²SCAN", "starting_structure": "a calculated one from the Alexandria database"}, "ground_state": {"method": "r²SCAN", "program": "dft", "energy_above_hull_meV_per_atom": 0, "magnetic_order": "none"}, "notes_on_the_results": {"notes": ["The plasma frequency is 2.69 eV in the ab plane and 2.32 along c, with a root mean square of 2.58. On their own k-mesh, these sums have 0.61 states per eV and atom at the Fermi level.", "The resistivity times λ is 18.7 × 10⁻¹⁶ Ω m² in the ab plane and 22.6 along c, with a harmonic mean of 19.8."]}, "run_times": {"this_property": ["r²SCAN single point with band energies, 2 runs (9 atoms, 7×7×7 k-mesh): 18 s (bands at 59 k-points) and 26 s (bands at 150 k-points) on 4 vCPUs (AMD EPYC).", "r²SCAN single point with band energies (9 atoms, 7×7×7 k-mesh, bands at 320 k-points): 12 s on 16 vCPUs (AMD EPYC).", "BoltzTraP2, band interpolation and Boltzmann transport, 2 runs (9 atoms): 4 s (7 bands, 59 irreducible k-points) and 5 s (8 bands, 150 irreducible k-points) on 4 vCPUs (AMD EPYC).", "Together these used 6.7 vCPU-minutes."]}}